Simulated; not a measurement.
{"fragment": "SiClF3", "formula": "SiClF3", "covered_by": "F*, 12 in the cell, or 9.6 a nm²", "face": "tetragonal WSi₂(112)", "about": "Part of a network of reactions for the thermal atomic layer deposition of WSi2 on itself. The slab was cut from the crystal at rev-vdW-DF2's lattice (a = 3.226, c = 7.858 Å), and is 8.4 Å thick, with its lowest 57% of atoms held and Si outermost. In rev-vdW-DF2 it had the lowest surface energy of 19 endings of 9 low-index faces that aren't polar, each in its smallest cell, at chemical potentials midway between those of the film's equilibria with its two neighbouring solids. In rev-vdW-DF2's tests of this slab with Cl, CO and an adatom, a finer k-mesh than the energies' moved an energy of adsorption by up to 0.005 eV (0.3%), a wider cell (where the site was the same) by 0.04 eV (2.4%), and more held layers by 0.09 eV (5.5%), where the percentages are of those energies' mean size. Its outer atoms shift off their symmetric places, in patterns that lie within 0.02 eV a cell of one another. The film is taken to be this form of the crystal, though it may grow in another, or be amorphous.", "method": "Plane-wave PAW DFT in our DFT code. rev-vdW-DF2 made the structures and vibrations, from starts that learned potentials proposed, and r²SCAN+rVV10, optB88-vdW and RPBE are single points on those structures. optB88-vdW is close kin to rev-vdW-DF2, so their agreement shows little. RPBE has no dispersion, so it binds large fragments too weakly, to the slab and to each other. A star marks what is adsorbed. Energies are electronic, with no zero-point energy unless they say so. PET-MAD ran with D3 dispersion. The slab is W24Si60, with its lowest 48 atoms held, in a cell of 1.24 nm² by 27.5 Å, with a dipole correction. Its k-mesh is 2×2 shifted for structures and 3×3 for energies, which are extrapolated from a Gaussian smearing of 0.2 eV. Each energy had a search for lower electronic states. rev-vdW-DF2's also tested for a magnet, and the other methods have spin only where it found one. In a bond or a structure the slab's atoms are marked (s) and the layer's (l), and z is from the slab's highest atom under the layer alone. Atoms count as bonded within 1.22 times the sum of their covalent radii plus 0.1 Å, and hollows of different stacking aren't told apart. Wavenumbers are with the slab held still, so by the reduced mass the stretch of a bond to one of its atoms is too low, by up to about half where that atom is much the lighter. The layer is held still too, so the stretch of a heavy atom's bond to one of its light atoms can be several times too low. The layer's copies are spectators, and whatever the equation names is added to them. Every structure has that same count, which stay whole on the slab but are arranged anew, and its energy is taken against the layer alone, as its own search arranged it, which needn't be the lowest way. What is added can squeeze the spectators into the rest of a small cell, which can cost more than on a wide face at this coverage. Only a metal atom that is added, bare or in a complex, may bond to spectators, and not if one of its ligands is their like. Any other bond to one counts as another species, and so as another step. Whether such a layer would form, or last at a process's temperature, isn't tested here.", "the_layer_alone_in_rev-vdW-DF2": {"copies_by_their_bonds": {"F to 1 Si": 9, "F to 1 Si and 1 W": 3}, "it_rebuilds_the_face": "It moves atoms of the slab by up to about 1.4 Å."}, "known_errors": ["Against 9 binding energies of H, O and small molecules on Ru, Rh and Ir, derived from measurements, the mean absolute error was 0.33 eV (29% of the mean size) in rev-vdW-DF2, 0.49 (43%) in r²SCAN+rVV10, 0.33 (29%) in optB88-vdW and 0.29 (25%) in RPBE. In rev-vdW-DF2, all of them were too strong. RPBE's error is mostly that of NH₃ and two alkanes, which it binds too weakly or not at all. In rev-vdW-DF2, 7 differences between them of over 0.2 eV (0.61 on average) were 25% off, and 100% had the right sign. So rev-vdW-DF2 missed our pass mark (0.2 eV and 25%, with differences under 50% off and 85% right in sign). Trends between faces are barely tested. No measured case had a halogen, a precursor or a large ligand, or was on Mo or a compound.", "That check is of clean faces. Among spectators only two values were checked, water's binding among O on Ru and CO's barrier to burning among O on Rh (with 0.44 of a layer, against the measured 0.5), and the mean absolute error was 0.18 eV (20% of the mean size) in rev-vdW-DF2, 0.33 (37%) in r²SCAN+rVV10, 0.18 (21%) in optB88-vdW and 0.27 (30%) in RPBE. These are too few for a pass.", "A lower arrangement may exist. A fragment that is no step's reactant has seldom had such a start.", "Of 161 random states and tops on covered faces, a search twice as long from another seed found one lower by over 0.1 eV for 29 (18%), by 1.12 eV at most, and only a higher one for 25. It found one for 1 of the 2 that had none.", "In 14 random cases with no spin in the narrower cells, VASP's r²SCAN+rVV10 gave the saddles' heights over their two ends within 0.008 eV of this program's on average (1.0% of their mean size), and 0.04 eV at worst."], "search": "The learned potential PET-MAD relaxed 112 starts, and then 64 changes to the lowest. The starts brought the free molecule down onto the layer or into a hole in it, or took its poses from the clean face, so a lower form may lie behind a barrier. Some were set aside, as one of the slab's atoms left its site (2 starts). Another learned potential relaxed the lowest again. DFT relaxed 6 of the proposed structures.", "reaction": "SiClF3(g) → SiClF3*", "its_energy_eV": {"covered": {"rev-vdW-DF2": -0.37, "r²SCAN+rVV10": -0.42, "optB88-vdW": -0.51, "RPBE": 0.1, "range": "0.61 eV, 174% of their mean size (0.14 eV without RPBE)", "signs": "differ, but only by RPBE's"}, "clean": {"rev-vdW-DF2": -0.28, "r²SCAN+rVV10": -0.31, "optB88-vdW": -0.36, "RPBE": 0.12}}, "rise_from_the_clean_face_eV": {"rev-vdW-DF2": -0.09, "r²SCAN+rVV10": -0.11, "optB88-vdW": -0.15, "RPBE": -0.02, "range": "0.13 eV, of values near zero (0.06 eV without RPBE)", "signs": "too near zero to tell"}, "in_rev-vdW-DF2": {"bonded": "it lies clear of the slab", "bonded_on_the_clean_face": "no bond to the slab", "bonds_to_the_slab_Å": "none, and the nearest contact is 3.00 Å", "own_bonds_Å": {"F1–Si2": 1.58, "Si2–F3": 1.57, "Si2–F4": 1.59, "Si2–Cl5": 2.01}, "bader_charge_e": 0.0, "bader_charges_e": {"F1": -0.83, "Si2": 3.22, "F3": -0.83, "F4": -0.85, "Cl5": -0.71}, "work_function_eV": {"the_layer_alone": 6.41, "with_it": 6.28}, "wavenumbers_cm-1": "12 18 35 39 44 51 209 213 324 327 331 565 828 932 971", "to_the_nearest_spectators_Å": ["F4–F(l) 2.97", "F4–F(l) 2.98", "F4–F(l) 3.42"], "structure_Å": "F1 0.00 0.00 3.10; Si2 -0.85 -1.28 2.74; F3 -2.13 -1.33 3.66; F4 -1.34 -1.11 1.24; Cl5 0.24 -2.95 2.93; F(l) -3.71 -0.22 -0.31; F(l) -0.66 -3.57 -0.30; F(l) -1.35 2.27 0.75"}, "doubts": ["Some of these results are doubtful; see the notes after them."], "notes_on_the_results": {"doubts": ["SiClF3*, with the layer, moves an atom of the slab by about 1.45 Å, so it doesn't simply lie on the face as that was cut."]}, "run_times": ["a search for a fragment's layers with the learned potential PET-MAD (113 atoms): 4,293 s on 16 vCPUs (AMD EPYC).", "anneals by molecular dynamics, and relaxations with a learned potential, and not DFT (96 atoms): 97 s on one shared H100.", "relaxations with a learned potential, and not DFT, 2 runs (96 to 101 atoms): 2 to 3 s each on one shared H100.", "rev-vdW-DF2 relaxation of a slab in our DFT code, 10 runs (96 to 101 atoms): 52 to 418 s each on 16 vCPUs (AMD EPYC, Intel Xeon).", "rev-vdW-DF2 single point on a slab in our DFT code, with a search for lower electronic states, 4 runs (96 to 101 atoms): 21 to 925 s each on 16 vCPUs (AMD EPYC, Intel Xeon).", "a search for a fragment's poses with the learned potential PET-MAD (89 atoms): 953 s on 16 vCPUs (AMD EPYC).", "a search for a fragment's poses among spectators with the learned potential PET-MAD (101 atoms): 1,338 s on 16 vCPUs (AMD EPYC).", "r²SCAN+rVV10 single point on a slab in our DFT code, with a search for lower electronic states, 2 runs (96 to 101 atoms): 118 to 178 s each on 16 vCPUs (AMD EPYC).", "optB88-vdW single point on a slab in our DFT code, with a search for lower electronic states, 2 runs (96 to 101 atoms): 45 to 50 s each on 16 vCPUs (AMD EPYC, Intel Xeon).", "RPBE single point on a slab in our DFT code, with a search for lower electronic states, 2 runs (96 to 101 atoms): 61 to 68 s each on 16 vCPUs (Intel Xeon).", "rev-vdW-DF2 force constants of an adsorbate by finite differences in our DFT code (101 atoms): 554 s on 16 vCPUs (AMD EPYC)."]}